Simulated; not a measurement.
{"formula": "CdZnS2", "space_group": "Pmc2_1", "property": "point defect", "of": {"defect": "V on Zn's site"}, "method": {"name": "HSE06 supercell at one k-point, with the atoms held where r²SCAN left them after a search in PBEsol, and corrected for its size", "program": "VASP 6.6.1, with our DFT code for the band gap and the permittivities, and pydefect 0.10.1 for the correction", "known_error": "Twelve levels of V to Ni in five semiconductors, none an oxide or halide, lay 0.2 eV too near the valence band on average and up to 0.75."}, "notes": ["Charges from +3 to −1 were calculated, in a supercell of 48 atoms whose images lie 9.5 Å apart. There, at one mean-value k-point, away from Γ, VASP relaxed 26 defect structures with PBEsol, and then, with r²SCAN, the best at each charge that the defect held. A relaxation stops, often at its first step in the second functional, once it is predicted to gain under 4 meV more in the first or 8 meV in the second, and that gain is counted. One that runs out of steps may have up to 50 meV left. The size correction (after Kumagai and Oba) uses a static permittivity of 8.6 to 9.1 by axis.", "VASP then ran HSE06 on four of the defect's structures and on the perfect cell, with the atoms held. Those are the states that were stable in r²SCAN or might become so, with any other spin that lay lowest in PBEsol but that neither of the two could hold, and the hybrid hasn't tested any other charge. The valence-band top is the perfect cell's highest level, moved by r²SCAN's step from its k-point to the true top, and the gap of 2.6 eV is HSE06's by our DFT code.", "Where V has a partly filled d or f shell, its levels are less sure, since its structures and spins come from semilocal functionals, and a hybrid too can misplace such a shell.", "Only the nearest neighbours are listed, so longer bonds may be left out.", "The remaining notes are on the crystal's structure and ground state.", "The gap in r²SCAN is typically 20 to 30% too narrow, by our tests."], "caution": "Some of these results are doubtful; see the notes after them.", "values": {"host_band_gap_eV": 2.62, "stable_charges": [1, 0], "transition_levels": [{"charges": "+1/0", "above_valence_band_eV": 1.74, "below_conduction_band_eV": 0.88}]}, "structure": {"cell": {"a": 3.951, "b": 6.937, "c": 6.516}, "sites": [["Cd", "2a", 0, 0.1718, 0], ["Zn", "2b", 0.5, 0.338, 0.4961], ["S", "2a", 0, 0.1803, 0.3903], ["S", "2b", 0.5, 0.3533, 0.8548]], "relaxed_in": "r²SCAN", "starting_structure": "a calculated one from the Alexandria database"}, "ground_state": {"method": "r²SCAN", "program": "our DFT code", "energy_above_hull_meV_per_atom": 13, "magnetic_order": "none"}, "notes_on_the_results": {"notes": ["As the Fermi level rises through the gap, the defect's charge goes from +1 to 0. (+1/0) lies 1.74 eV above the valence-band top and 0.88 eV below the conduction-band bottom. No negative state was found to be stable in the gap.", "Counting from the valence-band top, the study from r²SCAN's energies, in the same gap, has (+2/+1) at 0.21 eV; (+1/0) at 1.91 eV.", "At a charge of +1, with two unpaired electrons and 92% of the atoms' spin on one V, it has 4 S at 2.34 Å, where Zn had 4 S at 2.33 to 2.36 Å. At a charge of 0, with three unpaired electrons and 95% of the atoms' spin on one V, it has 4 S at 2.42 Å, where Zn had 4 S at 2.33 to 2.36 Å.", "HSE06 often makes so wide a gap too narrow, by a few tenths of an eV or, in the widest, by over 2 eV, so levels may lie further from one edge or both than is given, and one just inside the true gap may be missed.", "Another form of this crystal is 5 meV per atom lower, so this one may be unstable to a distortion that this supercell can't hold."]}, "run_times": {"this_property": ["Our DFT code, r²SCAN single point (8 atoms, 54 k-points): 10 s on 4 vCPUs (AMD EPYC).", "Our DFT code, HSE06 single point (8 atoms, 54 k-points): 39 s on 16 vCPUs (AMD EPYC).", "Our DFT code, r²SCAN single point with band energies (8 atoms, 108 k-points, bands at 4 k-points): 12 s on 4 vCPUs (AMD EPYC).", "Our DFT code, r²SCAN DFPT Γ-point phonons, permittivity and Born charges with their ground state (8 atoms, 90 k-points, further k-points of its own for the field's response): 36 s on 16 vCPUs (AMD EPYC).", "pydefect, finite-size charge corrections, 29 runs: 2 to 3 s each on 4 vCPUs (Intel Xeon), summing to 59 s.", "Its runs, timed or not, include those on the perfect crystal, and the semilocal search for the defect's structures."]}}